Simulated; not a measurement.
{"formula": "Zr2Co2Al", "space_group": "P4/mbm", "property": "altermagnetism and spin splitting", "method": {"name": "r²SCAN", "program": "The DFT code and BoltzTraP2 26.3.1", "known_error": "Its classing of a given order agreed with a second analysis for all 137 antiferromagnets in our tests, and r²SCAN overstated the largest splitting by 40% in the one metal that we set against photoemission (Yang et al., arXiv:2405.12575)."}, "notes": ["The remaining notes are on the crystal's structure and ground state.", "r²SCAN puts the magnetic metals Cr, Fe and Co too low in energy beside many of their compounds, so one that has been made can seem unstable, most of all where that element is among its competing phases.", "r²SCAN can give a metal moments that are too large, or that the real one lacks, and can choose the wrong order."], "caution": "The crystal's structure or ground state is in some doubt; see the notes after the results.", "values": {"is_altermagnet": true, "largest_spin_moment_within_a_sphere_μB": 1.27, "wave_type": "d", "mean_splitting_in_the_top_1_eV_of_filled_states_eV": 0.056, "mean_splitting_in_the_bottom_1_eV_of_empty_states_eV": 0.074, "largest_splitting_in_those_filled_states_eV": 0.458, "largest_spin_polarisation_of_a_current_percent": 7, "is_clearly_below_other_sorts_of_order": null, "best_other_order_less_best_altermagnet_meV_per_magnetic_atom": 12}, "structure": {"cell": {"a": 7.031, "c": 3.324}, "sites": [["Zr", "4g", 0.1792, 0.6792, 0], ["Co", "4h", 0.3808, 0.8808, 0.5], ["Al", "2b", 0, 0, 0.5]], "relaxed_in": "r²SCAN", "starting_structure": "a calculated one from the Alexandria database"}, "ground_state": {"method": "r²SCAN", "program": "dft", "energy_above_hull_meV_per_atom": 81, "magnetic_order": "antiferromagnetic"}, "notes_on_the_results": {"notes": ["In the calculated order, spins are parallel out to 3.32 Å, and opposed in all of the Co–Co pairs at 3.97 Å and in none at 4.08 Å. The real crystal's pattern can be another.", "It is an altermagnet, of d-wave type. No translation or inversion takes one spin's atoms to the other's, but a fourfold rotation does. So the two spins' bands are split, with a sign that changes across two surfaces through Γ. Of the orders that were searched, the best that isn't an altermagnet lies 18 meV per Co higher. That compares the best order of each sort on the structure and k-points of the search's rougher runs, and so leaves out what each gains by relaxing. An order that alternates from cell to cell is no altermagnet. For each of the 5 distinct ways to double the cell, the one that is most like this order was also run, with no atom moved from this order's own relaxed structure. The lowest of those, which alternates across the (100) planes, lies 12 meV per Co higher. The energy that is given for the best other order counts the lowest of the doubled cells too.", "The splittings leave out spin–orbit coupling, and are between each band and the same band of the other spin at its k-point. A mean splitting is over a mesh of 1,009 k-points that is skewed to keep off the planes where symmetry allows no splitting. The largest splitting found in the top 1 eV of the filled states is 0.46 eV, between −0.50 and −0.04 eV from the Fermi level, at a point near k = (0.28, 0.27, 0.39). Bands are paired in order of energy, which understates a splitting where they cross. By BoltzTraP2, at 300 K and with one relaxation time for both spins, a current is polarised by up to 7%, one way along [1 1 0] and the other way along [1 −1 0]. Here k is in the reciprocal axes of the conventional cell.", "The remaining notes are on the crystal's structure and ground state.", "Another structure of this formula, one from OQMD in space group Immm, lies 14 meV per atom below the crystal."]}, "run_times": {"this_property": ["r²SCAN single point with band energies (10 atoms, 500 k-points, bands at 504 k-points, spin-polarised): 70 s on 16 vCPUs (Intel Xeon).", "BoltzTraP2, band interpolation and Boltzmann transport for one spin (10 atoms, 8 bands, 224 irreducible k-points): 3 s on 16 vCPUs (AMD EPYC).", "r²SCAN single point, 6 runs (spin-polarised): from 16 s (10 atoms, 320 k-points) to 64 s (20 atoms, 160 k-points) on 16 vCPUs (Intel Xeon), summing to 2.9 min.", "Together these used 66 vCPU-minutes."]}}